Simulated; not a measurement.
{"film": "amorphous InGaZnO₄", "defect": "one added H", "method": "Plane-wave PAW DFT in VASP 6.6.1, with the potentials In_d, Ga_d_GW, Zn, O and H, at 450 eV, in a periodic amorphous cell of about 72 metal atoms, made self-consistent at the one k-point (¼, ¼, ¼). Each run begins with a rough one in PBEsol, which in a charged cell gives a BRMIX warning, as it starts from neutral atoms. Every run is a single point at a structure that r²SCAN relaxed in our DFT code, in a cell that a learned potential had quenched. A defect's structure is a minimum from a search about one site. It needn't be the lowest there, nor its charge the stable one. The cell has one defect for about 100 O, and a uniform background cancels any charge. Its O are matched to the perfect film's by the least movement, which also names any vacant site, and a distance from the defect is from the nearest of that site and its H. r²SCAN and LAK are meta-GGAs, and HSE06 is a screened hybrid. A quadrupole coupling, as NMR sees it, is C_Q = eQV_zz/h, where V_zz is the largest principal value in size of the electric field gradient at the nucleus, with the atoms at rest and no spin. η is that tensor's asymmetry, from 0 to 1, and near 1 the sign of C_Q means little. Q is 2.85783 for ²H, −25.58 for ¹⁷O, 772 for ¹¹⁵In, 107 for ⁷¹Ga and 122 for ⁶⁷Zn, in mb (Pyykkö, Mol. Phys. 116, 1328, 2018), the last good to 8%. The cores are frozen, so their polarisation is left out. The atoms described are any H, any hydroxyl's O, the nearest metal to any H on metal and, where electrons are trapped, the nearby metal or pair of metals whose spheres gain most s electrons in r²SCAN. Beside an H, those must also match the metals that hold the electrons in our DFT code. If that leaves no O or no metal, the most changed one is added, which is that within 4 Å whose 1s level the defect moves most, up or down. In, Ga and Zn count as bonded to O within 2.65, 2.35 and 2.5 Å, and to H within 2.45, 2.2 and 2.25, and H to O within 1.3.", "film's_making": "The film is modelled by 8 cubic, periodic and stoichiometric cells of 168 atoms, with no surface and no hydrogen of their own. A learned potential cooled each from a melt, at 10 K/ps from 1,900 to 700 K, at no pressure. r²SCAN relaxed the cells to zero pressure, though a cube keeps a shear stress of about 1 GPa, and aged them: it put a vacancy (neutral, and +2) or a proton at each O, or a hydride beside each metal atom, relaxed, undid that and relaxed again, and kept any form that was over 0.04 eV lower with no O–O or metal–metal bond. A wider search can still find lower ones. A sputtered or ALD film isn't made so, and its structure may differ.", "known_errors": "Against PySCF's r²SCAN with all electrons in 11 small molecules, the gradients at In, Ga and Zn were on average 10 to 12% too small with the usual potentials, and 2 to 4% with semicore ones, which free the next s and p shells. With either they were about 4% too small at O, and 3% too large at H. In four cells of amorphous InGaZnO₄, semicore potentials raised In's by 10%, Ga's by 9% and Zn's by 4%. No value here is corrected for that. In five defects' cells with the usual potentials, a cutoff of 600 eV or four k-points moved an element's in r²SCAN by under 1% on average. No larger cell was tried, and no second code has repeated a film.", "lab_check": "Against seven measured couplings of Zn, Ga and O in crystalline oxides and hydroxides, r²SCAN's median miss was 20%, which misses our bar of 15%, LAK's 20% and HSE06's 18%. r²SCAN's were 20 to 26% too small at three Ga, 43% at the one Zn, and up to 17% too large at three O. With semicore potentials, which we tried afterwards, its median miss was 18%. We found none at In or H, or in a film.", "series": "Quadrupole couplings: added H atoms in amorphous InGaZnO₄", "cell": {"name": "cell 4, site 73", "atoms_with_no_defect": "In24 Ga24 Zn24 O96", "side_Å": 12.96, "film's_density_g/cm³": 5.84}, "charge": "−1", "hydrogen_is": "a hydroxyl", "atoms_within_4_Å_of_the_defect_or_described_below,_by_their_numbers_in_this_cell,_xyz_in_Å": "H 168: 0.00 0.00 0.00; O 150: -0.89 0.09 -0.41; O 75: 1.91 0.23 -0.20; Ga 40: -0.85 1.69 -1.37; O 80: 0.61 -2.20 1.24; O 73: 0.66 0.80 2.48; In 22: -2.65 -0.55 0.63; O 153: 0.42 2.75 -0.48; In 13: 2.09 -1.87 -0.54; In 5: 2.55 1.17 1.61; In 10: 2.24 1.91 -1.39; O 147: 0.51 1.53 -2.83; In 4: 0.01 -1.14 3.07; O 93: -1.97 -0.68 2.64; O 135: -2.47 -2.57 0.26; Zn 65: -0.93 -3.33 1.06; O 113: -2.04 1.10 -2.80; O 152: -3.31 1.31 1.26; O 161: -2.15 3.02 -0.79; O 143: 0.34 -2.54 -2.82; In 3: -0.89 3.75 0.93", "about_this_form": ["In r²SCAN this form's highest filled level lies over the conduction edge or within 0.3 eV of it, so in a larger cell the band may take its electrons.", "Its H is bonded as at charge +1, and metals nearby trap the two further electrons. Except in Ga-rich films with no In, such forms nearly always lie over their site's form at +1 in HSE06, even with the Fermi level at the conduction edge."], "nuclei": [{"nucleus": "²H of atom 168", "is": "a hydroxyl's H", "neighbours_(and_how_many_O_each_metal_has)": "nearest O at 0.982 and 1.93 Å; its O has Ga at 1.86 Å (5 O), In at 2.14 Å (5 O)", "C_Q_MHz": {"r²SCAN": 0.244, "LAK": 0.243, "HSE06": 0.244}, "η": {"r²SCAN": 0.08, "LAK": 0.08, "HSE06": 0.08}}, {"nucleus": "¹⁷O of atom 150", "is": "a hydroxyl's O", "neighbours_(and_how_many_O_each_metal_has)": "Ga at 1.86 Å (5 O), In at 2.14 Å (5 O); H at 0.982 Å", "from_the_defect_Å": 0.98, "in_the_perfect_film": "Ga at 1.84 Å (5 O), In at 2.07 Å (4 O), In at 2.11 Å (5 O)", "moved_from_there_Å": 0.3, "in_the_perfect_film_in_r²SCAN": {"C_Q_MHz": 5.46, "η": 0.25}, "C_Q_MHz": {"r²SCAN": 6.57, "LAK": 6.33, "HSE06": 6.77}, "η": {"r²SCAN": 0.73, "LAK": 0.84, "HSE06": 0.69}}, {"nucleus": "¹¹⁵In of atom 13", "is": "a metal with a share of the trapped electrons", "neighbours": "O at 2.14 and 2.33 Å; nearest metal Zn at 3.24 Å", "from_the_defect_Å": 2.86, "in_the_perfect_film": "O at 2.02, 2.07, 2.09 and 2.18 Å; nearest metal Ga at 3.34 Å", "moved_from_there_Å": 1.5, "s_electrons_gained_in_r²SCAN": 0.37, "in_the_perfect_film_in_r²SCAN": {"C_Q_MHz": -147, "η": 0.52}, "C_Q_MHz": {"r²SCAN": -365, "LAK": -364, "HSE06": -377}, "η": {"r²SCAN": 0.79, "LAK": 0.77, "HSE06": 0.76}}], "other_atoms_within_4_Å": {"columns": "the atom (and its neighbours), its distance from the defect in Å, C_Q in MHz in the perfect film in r²SCAN, the same here in r²SCAN, LAK and HSE06, and η here in r²SCAN", "rows": ["O 75 (In3) 1.93 5.36 4.03 3.66 4.27 0.32", "Ga 40 (5 O) 2.33 -14.9 -12.8 -13.0 -13.2 0.40", "O 80 (In2Zn2) 2.60 -3.18 -1.38 -1.23 -1.44 0.34", "O 73 (In2Ga) 2.69 5.42 5.18 4.79 5.41 0.39", "In 22 (5 O) 2.78 250 279 278 297 0.92", "O 153 (In2GaZn) 2.82 2.26 2.31 2.19 2.48 0.46", "In 5 (5 O) 3.24 -127 151 149 161 0.85", "In 10 (6 O) 3.26 -125 -143 -141 -155 0.81", "O 147 (In2Ga2) 3.26 2.37 2.41 2.23 2.57 0.85", "In 4 (5 O) 3.27 241 193 191 203 0.59", "O 93 (In3) 3.36 4.75 4.59 4.22 4.81 0.23", "O 135 (InGaZn) 3.58 4.71 5.00 4.59 5.20 0.32", "Zn 65 (4 O) 3.62 -22.8 27.5 28.2 28.0 0.55", "O 113 (Ga3) 3.64 3.57 3.87 3.60 4.03 0.27", "O 152 (In3) 3.77 4.75 4.91 4.43 5.22 0.43", "O 161 (In3Ga) 3.79 1.76 1.74 1.73 1.78 0.62", "O 143 (GaZn2, was InGaZn2) 3.81 3.36 -3.00 2.91 -3.15 0.99", "In 3 (6 O) 3.96 153 133 130 140 0.47"]}, "run_times": ["r²SCAN ground state, with core levels and field gradients, in VASP, 2 runs (168 to 169 atoms): 467 to 1,881 s each on 16 vCPUs (AMD EPYC, Intel Xeon).", "LAK ground state, with core levels and field gradients, in VASP (169 atoms): 999 s on 16 vCPUs (AMD EPYC).", "HSE06 ground state, with core levels and field gradients, in VASP (169 atoms): 2,887 s on 16 vCPUs (AMD EPYC)."]}